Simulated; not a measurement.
{"formula": "CaPt2", "space_group": "P6_3/mmc", "property": "dilute substitutional solute", "of": {"solute": "Mn"}, "method": {"name": "r²SCAN supercell, relaxed in a fixed cell and corrected for its strain", "program": "dft", "known_error": "In pure non-magnetic metals, plain r²SCAN missed 22 measured heats of solution by 0.13 eV on average and up to 0.5, 32 changes of volume by 0.6 Å³ and up to 3.8, with transition metals' the worst, and 18 bindings with a vacancy by 0.07 eV and up to 0.2, and all three heats at saturation were 0.3 to 0.7 eV too high; no compound was checked."}, "notes": ["One atom of Mn took the place of one of Pt or Ca in a supercell of 48 atoms that repeats every 10.4 Å, and the atoms were relaxed in the fixed cell. Each of three unlike sites was calculated.", "An element's sites are numbered in the order in which the structure lists them.", "The values leave out spin–orbit coupling.", "The remaining notes are on the crystal's structure and ground state.", "A real form can lie above another if it is made at high pressure or temperature. DFT can also misrank two forms, as r²SCAN puts rutile above anatase, and hcp Co above bcc."], "values": {"replaces": "Pt", "site": ["Pt", "2a", 0, 0, 0], "heat_of_solution_from_its_element_eV": -0.67, "chemical_potential_of_the_replaced_atom_for_that_heat_from_its_element_eV": -0.75, "heat_of_solution_at_saturation_eV": 0.1, "change_of_volume_Å3_per_solute_atom": 0.5, "solute_moment_μB": 4.0}, "structure": {"cell": {"a": 5.396, "c": 8.921}, "sites": [["Ca", "4f", "1/3", "2/3", 0.0651], ["Pt", "2a", 0, 0, 0], ["Pt", "6h", 0.8312, 0.6624, 0.25]], "relaxed_in": "r²SCAN", "starting_structure": "a calculated one from the Materials Project"}, "ground_state": {"method": "r²SCAN", "program": "dft", "energy_above_hull_meV_per_atom": 62, "magnetic_order": "none"}, "notes_on_the_results": {"notes": ["Its heat of solution on Pt1 is −0.67 eV, counted from antiferromagnetic δ-Mn (space group Im-3m, lower in r²SCAN than its usual form), so dissolving it gives off heat. That is for the growth of the host that favours the solute most, with a chemical potential, counted from the element at 0 K, of −0.75 eV for Pt, in equilibrium with solid Ca₂Pt₃ from Alexandria. The heat would be −0.40 eV on Pt2 and −0.02 eV on Ca, in the growth that favours each. So those differences needn't be site preferences. The Mn prefers the site of Pt1 to that of Ca by 1.33 eV where the host is grown poorest in Pt, and the site of Pt1 to that of Ca by 0.32 eV where it is poorest in Ca. At saturation the heat on Pt1 is 0.10 eV, with chemical potentials, counted from the elements at 0 K, of −0.77 eV for Mn and −0.75 eV for Pt, in equilibrium with solid Ca₂Pt₃ from Alexandria and solid MnPt from the Materials Project. That heat depends on how stable solid Ca₂Pt₃ really is, for which only a predicted structure was used. The higher the heat at saturation, the less dissolves.", "With the Mn on Pt1, relaxing moves the nearest atoms: 6 Pt by 0.09 Å inwards; 6 Ca by 0.07 Å outwards. The Mn stays on the site, and as nearest neighbours has 6 Pt at 2.64 Å and 6 Ca at 3.24 Å. By the cell's stress and the host's bulk modulus, each atom of Mn would swell the crystal by 0.5 Å³, or 2% of a mean atom's volume. The Mn has a moment of 3.96 μB. A real solute's may fluctuate or be screened, which this calculation can't show, and its size and heat depend on it. The cell has a net moment of 4.32 μB, along the solute's.", "On Pt2 the Mn would change the volume by +0.5 Å³, has a moment of 3.86 μB, and has 6 Pt at 2.61 to 2.67 Å and 4 Ca at 3.23 Å. On Ca it would change the volume by −5.7 Å³, has a moment of 4.55 μB, and has 12 Pt at 3.00 to 3.25 Å and 4 Ca at 3.21 to 3.37 Å.", "No site between the atoms was calculated. Each cell was relaxed again after the Mn had been pushed 0.3 Å off its place, so that no symmetry could hold it. That gained no more than 0.02 eV. A lower form may still have been missed. Zero-point motion and the entropy of vibrations are left out.", "The remaining notes are on the crystal's structure and ground state.", "The crystal lies 62 meV per atom above another structure of this formula, one from the Materials Project in space group Fd-3m."]}, "run_times": {"this_property": ["Choice of a supercell: 2 s on 16 vCPUs (AMD EPYC).", "r²SCAN single point, 3 runs (12 atoms, 756 k-points): 55 s to 1.8 min each on 4 vCPUs (Intel Xeon), summing to 3.6 min.", "r²SCAN single point, 6 runs (48 atoms, spin-polarised): from 45 s (3×3×3 k-mesh) to 4.5 min (189 k-points) on 16 vCPUs, summing to 14 min.", "r²SCAN relaxation in a fixed cell, 12 runs (48 atoms, 3×3×3 k-mesh): from 19 s (3 steps) to 5.6 min (12 steps) on 16 vCPUs, summing to 22 min.", "Together these used 10 vCPU-hours.", "Its runs, timed or not, include those on the perfect crystal, but not any shared ones behind its elements' energies and its competing phases."]}}